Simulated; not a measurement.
{"formula": "LiTa3O8", "space_group": "C2/c", "property": "point defect", "of": {"defect": "Cl on O's site", "site": ["O", "8f", 0.1461, 0.0491, 0.064]}, "method": {"name": "r²SCAN supercell at one k-point, searched from several starting structures in PBEsol, corrected for its size, and set against HSE06's band edges", "program": "VASP 6.6.1, with our DFT code for the band edges and the permittivity, and pydefect 0.10.1 for the correction"}, "notes": ["The remaining notes are on the crystal's structure and ground state.", "In a wide-gap oxide of Ti, V, Nb, Ta, Mo or W, the gap in r²SCAN is typically 0 to 15% below the measured edge of absorption, by our tests."], "caution": "Some of these results are doubtful; see the notes after them.", "structure": {"cell": {"a": 9.429, "b": 11.566, "c": 5.045, "beta": 90.94}, "sites": [["Li", "4e", 0, 0.1572, 0.25], ["Ta", "4e", 0, 0.6692, 0.25], ["Ta", "8f", 0.2406, 0.0868, 0.7463], ["O", "8f", 0.1166, 0.3219, 0.0754], ["O", "8f", 0.1167, 0.1969, 0.6048], ["O", "8f", 0.1325, 0.4365, 0.5817], ["O", "8f", 0.1461, 0.0491, 0.064]], "relaxed_in": "r²SCAN", "starting_structure": "a measured one from the Crystallography Open Database"}, "values": {"host_band_gap_eV": 4.94, "stable_charges": [1, 0, -1], "transition_levels": [{"charges": "+1/0", "above_valence_band_eV": 4.53, "below_conduction_band_eV": 0.41, "kind": "electron localised at the defect"}, {"charges": "0/-1", "above_valence_band_eV": null, "below_conduction_band_eV": null}], "formation_energy_with_fermi_level_at_valence_band_top_eV": {"+1": -2.66, "0": 1.87, "-1": 6.7}, "formation_energy_with_fermi_level_in_mid_gap_eV": -0.19, "growth_for_these_energies": {"favours_the_defect": "most", "chemical_potentials_from_elements_at_0_K_eV": {"Cl": -2.2, "O": -4.17}, "in_equilibrium_with": ["solid Ta₂O₅ (structure by analogy)", "solid LiCl from the Materials Project", "solid LiTa₄O₈ (structure by analogy)"]}, "unpaired_electrons": {"+1": 0, "0": 1, "-1": 0}, "capture_of_a_carrier": {"charge_before": 0, "captures": "hole", "zero_phonon_line_eV": 4.53, "relaxation_energy_eV": 0.73, "mean_phonon_energy_meV": 80, "huang_rhys_factor": 9.0, "classical_barrier_to_nonradiative_capture_eV": 4.99, "emission_peak_if_radiative_eV": 3.81, "emission_width_at_300_K_eV": 0.59}}, "ground_state": {"method": "r²SCAN", "program": "our DFT code", "energy_above_hull_meV_per_atom": 0, "magnetic_order": "none"}, "notes_on_the_results": {"notes": ["Charges from +1 to −1 were calculated, in a supercell of 96 atoms whose images lie 10.1 Å apart. There, at one mean-value k-point, away from Γ, VASP relaxed 13 defect structures with PBEsol, and then, with r²SCAN, the best at each charge that the defect held. A relaxation stops, often at its first step in the second functional, once it is predicted to gain under 4 meV more in the first or 8 meV in the second, and that gain is counted. One that runs out of steps may have up to 50 meV left. The size correction (after Kumagai and Oba) uses a static permittivity of 24 to 30 by axis. Of three sites it is on the one that is lowest at a charge of +1, by 0.26 and 0.50 eV in PBEsol. Its other charges were started only there, and on another site its levels may differ. Of the four sites that O has, only three were calculated.", "Aligned by the mean electrostatic potential, HSE06's valence-band top lies 0.70 eV below r²SCAN's, and its conduction-band bottom 0.33 eV above r²SCAN's, whose gap is 3.91 eV with the supercell's settings. These values leave out spin–orbit coupling, which narrows the ground state's gap by 0.03 eV. Unless it is said below, a deep level stays put while those edges move, so its depth changes by that edge's shift.", "At the level (+1/0) the electron is localised on a single Ta (one with 1 Cl and 5 O neighbours). Its energy is taken from the orbital that it fills, in the distorted cell with that orbital empty, since r²SCAN would spread it out, and moves with the conduction-band bottom from r²SCAN to HSE06. The level (0/−1) isn't settled, since if the localised electron comes out too deep, it comes out too near the conduction band. The crossing (+1/−1) doesn't depend on that, and lies 4.68 eV above the valence-band top.", "At a charge of +1, it has 1 Li at 2.28 Å and 2 Ta at 2.42 to 2.50 Å, where O had 2 Ta at 1.90 to 2.02 Å and 1 Li at 2.09 Å, and lies 0.4 Å off the site. At a charge of −1, it has 1 Li at 2.19 Å and 2 Ta at 2.37 Å, where O had 2 Ta at 1.90 to 2.02 Å and 1 Li at 2.09 Å, and lies 0.6 Å off the site, and one Li atom has moved 0.8 Å away from the defect's site. At a charge of 0 the defect has the localised electron. 58% of its orbital is on one Ta, with 20% in all on two more Ta nearby. The first Ta's 5 bonds to O, of 1.86 to 2.29 Å, change by between −0.01 and +0.09 Å, and its bond to Cl, of 2.42 Å, shortens by 0.03 Å.", "At a charge of 0 the defect can capture a hole from the valence-band top, which frees 4.53 eV. The atoms then move, by 2.2 amu^½ Å in mass-weighted distance, and give 0.73 eV to phonons, so the emission peaks at 3.81 eV. Of that relaxation, 0.31 eV is the correction for the cell's size, mostly for the ions' polarisation beyond it. The motion and its forces are only those within the cell. By the forces that set off that motion, the phonons' mean energy is 80 meV, and so the Huang–Rhys factor is 9.0. That makes the band 0.57 eV wide at half its height in the cold, and 0.59 eV at 300 K. The two states' parabolas cross 5.0 eV up, which is the classical barrier to capture without light. Any error in HSE06's gap passes into these energies. Stiff modes rule the phonons' mean energy, so the Huang–Rhys factor is a lower bound. The hole is taken from its band's edge, though by this method it first traps itself in this crystal, by 0.77 eV, which would lower the zero-phonon line by as much. In our tests in GaN, this method's emission peaks were 0.15 to 0.9 eV too low.", "At a charge of −1 the extra electrons spread widely from each of the search's usual starting structures that settled in PBEsol, whose conduction band lies too low. So four distorted starting structures were relaxed again at a k-point where that band lies 0.20 eV higher. The lowest structure that kept those electrons localised was relaxed in r²SCAN at the usual k-point, and kept them there too.", "These numbers aren't settled, and are only for information. Counted from the valence-band top, the runs put the level (0/−1) at 4.83 eV.", "Cl₂ and O₂ are taken as no richer than at 1000 K and 1 bar, and all else is at 0 K. With the Fermi level less than 2.66 eV above the valence-band top its energy is below zero, so it would form until it had pushed the Fermi level back.", "The charge 0 is stable by only 0.15 eV, which is within this method's error, so it may not be stable at all. Only the nearest neighbours are listed, so longer bonds may be left out. In such a compound of Ta, HSE06's gap may be too wide as well as too narrow, and the levels' depths err with it. The edges' error also passes into the formation energies of charged states, and of those with a shallow or localised carrier.", "The remaining notes are on the crystal's structure and ground state.", "The crystal's relaxation moved far from the starting structure."], "on_the_method": {"known_error": "Twenty donors' levels were 0.15 eV from measured ones on average, but the seven deeper than 0.1 eV were 0.4 off and the worst 1.4; formation energies were 0.5 eV off for Schottky and Frenkel pairs, nearly all in halides, and a like calculation of neutral oxygen vacancies was 0.8 eV off."}}, "run_times": {"this_property": ["Our DFT code, r²SCAN single point (24 atoms, 36 k-points): 11 s on 4 vCPUs (AMD EPYC).", "Our DFT code, HSE06 single point with band energies (24 atoms, 24 k-points, bands at 3 k-points): 90 s on 16 vCPUs (AMD EPYC).", "Our DFT code, r²SCAN single point with band energies (24 atoms, 90 k-points, bands at 4 k-points): 9 s on 16 vCPUs (AMD EPYC).", "Our DFT code, r²SCAN DFPT Γ-point phonons, permittivity and Born charges with their ground state (24 atoms, 36 k-points, further k-points of its own for the field's response): 46 s on 16 vCPUs (AMD EPYC).", "pydefect, finite-size charge corrections, 17 runs: 2 to 4 s each on 4 vCPUs, summing to 46 s.", "Its runs, timed or not, include those on the perfect crystal, and any on an element, but not those behind its hull of competing phases."]}}